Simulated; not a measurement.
{"material": "amorphous Al₀.₉Nd₀.₁O₁.₀₉N₀.₂₇ on SiGe", "family": "amorphous insulators on silicon, germanium and other cubic channels", "design": {"channel": "SiGe", "host": "Al", "guest": "Nd", "share": 0.1, "nitrogen": 0.2}, "what": "one periodic stack of amorphous Al₀.₉Nd₀.₁O₁.₀₉N₀.₂₇ and SiGe(001), with two interfaces", "formula": "Al55Nd6Ge44N19O79Si44", "method": "A stack is periodic, with two abrupt interfaces on SiGe(001), and has no native oxide, interlayer, hydrogen or fixed charge. The insulator has just enough extra anions to take the electrons of the faces' cut bonds. The channel is an unstrained, ordered cell of eight atoms, and not a random alloy. The insulator was melted and quenched between the faces by the learned potential PET-MAD, with every mass set to 25 u, under restraints that keep the channel whole, its back bonds free of anions, the anions apart and the film unpolarised. Then r²SCAN relaxed it for up to about eight steps at one k-point, with the channel's inner planes held, and lined up the two sides by the potentials at their atoms. The insulator's edges are medians over 6 cells of the glass alone, which PET-MAD quenched and r²SCAN relaxed. They are from PBE0 with 1/ε∞ of exact exchange, in one snapshot of PET-MAD's zero-point and 300 K vibrations. The channel's edges are HSE06's at r²SCAN's lattice, with the valence edge raised as spin–orbit coupling raises r²SCAN's. The code is our DFT code, but for the channel's lattice and spin–orbit shift and the glass's ε∞, which are VASP's.", "check_against_measurements": {"summary": "This method failed its check, against internal photoemission from one group on 12 channels and photoemission from seven groups on silicon. Between channels, a change in the insulator's conduction edge over the channel's valence edge was 0.68 eV off (root mean square), where 0.5 was allowed and predicting no change gives 0.70. A change of insulator was 0.69 eV off for electrons, against 0.64, and 0.87 for holes, against 0.92. Without silica, both were about twice as far off as predicting no change. Against internal photoemission, the conduction edges of insulators other than silica lay 0.5 eV too low on silicon, on average, and 0.5 eV too high on germanium. Barriers for holes were 0.7 eV too high on average, and Al₂O₃'s and HfO₂'s on silicon 0.9 to 2.3 eV too high. Nine of the alloy channels weren't compared, SiGe among them. The channel's gap, which the barrier for electrons subtracts, is unchecked, as are the density, the permittivity and the bonds.", "properties": {}}, "known_limit": "Where our DFT code holds a lanthanide's 4f shell in the core, it uses pslibrary's PAW files with an added f projector. That projector was set by agreement with VASP, so a repeat in VASP isn't wholly independent.", "caveats": ["The potential feels no long-range field, and it sets where the ions near the interface end up, and so the interface's dipole. Melting eight pairs again in r²SCAN moved their mean barriers by up to 0.7 eV, and the standard errors leave that out.", "A stack has a gap if r²SCAN gives it over 0.3 eV at its one k-point. The others are averaged in, and the mean is unsound if they are the majority.", "The learned potential treated Nd as La. DFT has Nd with its 4f shell in the core, so the edges leave out any 4f levels.", "By our own rule, a cell is partly crystallised if its cations' strongest Bragg peak is over half a perfect crystal's. Glassy ones have 0.15 to 0.4 of it, and some lie between.", "The hybrid's gaps of these glasses can miss those of real films by about 2 eV either way. Silica's is 9.9 eV against a measured 8.9 (Afanas'ev and Stesmans, 2000)."], "this_stack": {"electron_barrier_ev": 1.751, "hole_barrier_ev": 3.121, "r2scan_gap_at_one_k_point_ev": 1.059}, "mean_of_all_stacks": {"electron_barrier_ev": 2.13, "hole_barrier_ev": 2.737, "percent_with_a_gap": 70.0}, "partly_crystallised": false, "strongest_bragg_peak_of_the_cations": 0.168, "mean_atom_of_the_channel_faces": {"bonds_to_insulator_anions": 2.0, "bonds_to_insulator_cations": 0.062, "bonds_along_the_face": 0.0, "share_with_under_four_bonds": 0.188}, "largest_force_left_ev_angstrom": 0.137, "quench_ps": 13.8, "structure_from_learned_potential": {"lattice_angstrom": [[11.106, 0.0, 0.0], [0.0, 11.106, 0.0], [0.0, 0.0, 31.958]], "sites_fractional": [["Si", 0.0244, 0.0161, 0.4402], ["Ge", 0.2348, 0.2247, 0.4285], ["Si", 0.9662, 0.4459, 0.4398], ["Ge", 0.2501, 0.746, 0.432], ["Si", 0.4803, 0.9733, 0.428], ["Ge", 0.7614, 0.2259, 0.4359], ["Si", 0.5341, 0.5159, 0.4328], ["Ge", 0.7655, 0.7177, 0.4326], ["Si", 0.1153, 0.3706, 0.3925], ["Ge", 0.3763, 0.1118, 0.386], ["Si", 0.1151, 0.8716, 0.3932], ["Ge", 0.3886, 0.6216, 0.391], ["Si", 0.6238, 0.3608, 0.3936], ["Ge", 0.8878, 0.1083, 0.3904], ["Si", 0.6298, 0.8631, 0.3926], ["Ge", 0.8897, 0.5958, 0.389], ["Si", 0.001, 0.2469, 0.3474], ["Ge", 0.2371, 0.9932, 0.3465], ["Si", 0.0005, 0.7434, 0.3487], ["Ge", 0.246, 0.4989, 0.3499], ["Si", 0.5014, 0.2464, 0.3478], ["Ge", 0.7466, 0.9946, 0.3485], ["Si", 0.5059, 0.7488, 0.3472], ["Ge", 0.7423, 0.4904, 0.3475], ["Si", 0.1223, 0.125, 0.3041], ["Ge", 0.3778, 0.375, 0.3041], ["Si", 0.1223, 0.625, 0.3041], ["Ge", 0.3778, 0.875, 0.3041], ["Si", 0.6223, 0.125, 0.3041], ["Ge", 0.8778, 0.375, 0.3041], ["Si", 0.6223, 0.625, 0.3041], ["Ge", 0.8778, 0.875, 0.3041], ["Si", 0.0027, 0.0, 0.2606], ["Ge", 0.2472, 0.25, 0.2606], ["Si", 0.0027, 0.5, 0.2606], ["Ge", 0.2472, 0.75, 0.2606], ["Si", 0.5027, 0.0, 0.2606], ["Ge", 0.7472, 0.25, 0.2606], ["Si", 0.5027, 0.5, 0.2606], ["Ge", 0.7472, 0.75, 0.2606], ["Si", 0.1223, 0.375, 0.2172], ["Ge", 0.3778, 0.125, 0.2172], ["Si", 0.1223, 0.875, 0.2172], ["Ge", 0.3778, 0.625, 0.2172], ["Si", 0.6223, 0.375, 0.2172], ["Ge", 0.8778, 0.125, 0.2172], ["Si", 0.6223, 0.875, 0.2172], ["Ge", 0.8778, 0.625, 0.2172], ["Si", 0.0027, 0.25, 0.1738], ["Ge", 0.2472, 0.0, 0.1738], ["Si", 0.0027, 0.75, 0.1738], ["Ge", 0.2472, 0.5, 0.1738], ["Si", 0.5027, 0.25, 0.1738], ["Ge", 0.7472, 0.0, 0.1738], ["Si", 0.5027, 0.75, 0.1738], ["Ge", 0.7472, 0.5, 0.1738], ["Si", 0.1223, 0.125, 0.1303], ["Ge", 0.3778, 0.375, 0.1303], ["Si", 0.1223, 0.625, 0.1303], ["Ge", 0.3778, 0.875, 0.1303], ["Si", 0.6223, 0.125, 0.1303], ["Ge", 0.8778, 0.375, 0.1303], ["Si", 0.6223, 0.625, 0.1303], ["Ge", 0.8778, 0.875, 0.1303], ["Si", 0.0018, 0.0057, 0.0865], ["Ge", 0.2364, 0.262, 0.0843], ["Si", 0.9983, 0.5075, 0.0858], ["Ge", 0.2437, 0.7586, 0.0833], ["Si", 0.4977, 0.0053, 0.0866], ["Ge", 0.7493, 0.2529, 0.0864], ["Si", 0.5, 0.5059, 0.0853], ["Ge", 0.7467, 0.7526, 0.0856], ["Si", 0.0967, 0.3779, 0.0378], ["Ge", 0.385, 0.1455, 0.0432], ["Si", 0.1172, 0.8942, 0.0381], ["Ge", 0.375, 0.6318, 0.0397], ["Si", 0.6204, 0.3773, 0.043], ["Ge", 0.9108, 0.1565, 0.0431], ["Si", 0.6211, 0.8847, 0.0433], ["Ge", 0.8978, 0.6537, 0.0403], ["Si", 0.0243, 0.2544, 0.9705], ["Ge", 0.2176, 0.0676, 0.0032], ["Si", 0.0345, 0.7715, 0.9828], ["Ge", 0.2062, 0.5321, 0.9979], ["Si", 0.5298, 0.2266, 0.9932], ["Ge", 0.7588, 0.0321, 0.0115], ["Si", 0.5052, 0.7621, 0.9966], ["Ge", 0.772, 0.5015, 0.0095], ["O", 0.818, 0.0339, 0.564], ["O", 0.6774, 0.2221, 0.907], ["O", 0.4274, 0.4301, 0.7046], ["Al", 0.3077, 0.0619, 0.715], ["O", 0.9921, 0.5075, 0.484], ["Al", 0.3431, 0.7568, 0.6679], ["O", 0.4201, 0.8439, 0.9637], ["O", 0.4628, 0.4588, 0.4714], ["O", 0.5816, 0.958, 0.9082], ["Al", 0.9267, 0.7523, 0.8958], ["Al", 0.6996, 0.8851, 0.7525], ["O", 0.7947, 0.9777, 0.7844], ["N", 0.5076, 0.3286, 0.7728], ["Al", 0.5005, 0.2897, 0.7142], ["O", 0.7099, 0.4203, 0.53], ["Al", 0.4014, 0.8579, 0.7604], ["O", 0.0214, 0.597, 0.7266], ["N", 0.3691, 0.7319, 0.5369], ["O", 0.3885, 0.8728, 0.4518], ["O", 0.7094, 0.2624, 0.5905], ["O", 0.5284, 0.4794, 0.5803], ["O", 0.4931, 0.3242, 0.9571], ["O", 0.0597, 0.0004, 0.6005], ["Nd", 0.08, 0.24, 0.6908], ["O", 0.98, 0.2157, 0.5377], ["O", 0.6752, 0.9901, 0.7111], ["O", 0.761, 0.7223, 0.9033], ["O", 0.2764, 0.4751, 0.9496], ["Al", 0.3697, 0.3721, 0.5025], ["Al", 0.9191, 0.471, 0.9208], ["Al", 0.0425, 0.5381, 0.8423], ["O", 0.7938, 0.5281, 0.7206], ["O", 0.7562, 0.1311, 0.4857], ["Al", 0.4397, 0.1152, 0.567], ["N", 0.1343, 0.6617, 0.9711], ["Al", 0.663, 0.2624, 0.7727], ["Al", 0.2007, 0.0006, 0.6271], ["N", 0.273, 0.4902, 0.773], ["N", 0.6733, 0.2641, 0.7088], ["O", 0.4053, 0.1764, 0.6921], ["O", 0.5989, 0.1387, 0.8107], ["N", 0.4427, 0.2854, 0.5449], ["Al", 0.5207, 0.5692, 0.8561], ["O", 0.2773, 0.8487, 0.6239], ["O", 0.1772, 0.9715, 0.829], ["Al", 0.7157, 0.8033, 0.6239], ["Nd", 0.2549, 0.3207, 0.9053], ["O", 0.5657, 0.5931, 0.7376], ["N", 0.159, 0.1821, 0.9689], ["N", 0.2822, 0.1245, 0.6007], ["O", 0.1276, 0.4042, 0.846], ["Nd", 0.6836, 0.6253, 0.5288], ["Al", 0.6169, 0.6649, 0.7845], ["O", 0.7038, 0.8804, 0.8427], ["Al", 0.3229, 0.4943, 0.6682], ["Al", 0.8333, 0.2272, 0.8922], ["O", 0.0337, 0.1228, 0.804], ["Al", 0.9659, 0.6864, 0.5905], ["Al", 0.8347, 0.8345, 0.8126], ["Nd", 0.8794, 0.3806, 0.5761], ["O", 0.9212, 0.1825, 0.9397], ["O", 0.814, 0.0805, 0.6435], ["N", 0.3649, 0.9801, 0.539], ["Al", 0.5566, 0.5773, 0.6218], ["O", 0.2041, 0.1627, 0.742], ["O", 0.5588, 0.8243, 0.7722], ["O", 0.0263, 0.6231, 0.634], ["O", 0.2966, 0.7711, 0.7927], ["Al", 0.6508, 0.0859, 0.937], ["O", 0.2658, 0.2752, 0.4801], ["Al", 0.5719, 0.9084, 0.6779], ["Al", 0.9403, 0.2301, 0.7759], ["O", 0.1899, 0.0332, 0.6792], ["Al", 0.1557, 0.8049, 0.8294], ["Al", 0.6729, 0.6156, 0.6998], ["O", 0.6579, 0.5093, 0.6582], ["O", 0.5931, 0.0825, 0.5504], ["O", 0.286, 0.2256, 0.8159], ["Al", 0.0099, 0.6624, 0.4954], ["Nd", 0.319, 0.6717, 0.9227], ["O", 0.6298, 0.9385, 0.6262], ["Al", 0.9929, 0.019, 0.8445], ["O", 0.9758, 0.5945, 0.89], ["O", 0.9166, 0.5369, 0.8071], ["O", 0.8703, 0.8232, 0.609], ["Al", 0.7673, 0.3986, 0.6846], ["N", 0.9142, 0.3873, 0.6585], ["Al", 0.177, 0.5559, 0.7314], ["Al", 0.4558, 0.2375, 0.8182], ["O", 0.8539, 0.3837, 0.8778], ["N", 0.9731, 0.8374, 0.8427], ["N", 0.3306, 0.3731, 0.6297], ["Al", 0.446, 0.4852, 0.7581], ["Al", 0.6779, 0.6008, 0.9301], ["O", 0.5998, 0.8673, 0.5033], ["Al", 0.3782, 0.4131, 0.5792], ["Al", 0.2065, 0.0942, 0.7922], ["Al", 0.2013, 0.9661, 0.886], ["O", 0.6369, 0.6939, 0.5971], ["O", 0.672, 0.5489, 0.8243], ["O", 0.6734, 0.169, 0.9903], ["O", 0.2697, 0.6458, 0.6985], ["Al", 0.3032, 0.6115, 0.8132], ["O", 0.1432, 0.6454, 0.8246], ["O", 0.2132, 0.8093, 0.8826], ["N", 0.845, 0.0769, 0.868], ["N", 0.8022, 0.2995, 0.7975], ["O", 0.5161, 0.1514, 0.6177], ["O", 0.3247, 0.0353, 0.905], ["O", 0.8721, 0.3381, 0.449], ["Al", 0.333, 0.8508, 0.5727], ["O", 0.418, 0.6269, 0.6427], ["O", 0.0338, 0.376, 0.94], ["N", 0.7917, 0.503, 0.9539], ["O", 0.2902, 0.4819, 0.5366], ["O", 0.5837, 0.6738, 0.9665], ["O", 0.3395, 0.0052, 0.767], ["N", 0.4194, 0.8769, 0.6991], ["Al", 0.2396, 0.6376, 0.5256], ["N", 0.9712, 0.8447, 0.9416], ["Al", 0.439, 0.8577, 0.5065], ["Al", 0.9243, 0.0104, 0.9263], ["O", 0.7784, 0.9991, 0.9542], ["Al", 0.7197, 0.0425, 0.8303], ["O", 0.6408, 0.6097, 0.4499], ["O", 0.5396, 0.068, 0.4601], ["O", 0.8608, 0.5945, 0.5645], ["Al", 0.639, 0.821, 0.8872], ["O", 0.3539, 0.5501, 0.8643], ["Nd", 0.1737, 0.1266, 0.5371], ["Al", 0.3781, 0.2155, 0.6369], ["N", 0.7793, 0.7356, 0.769], ["O", 0.5266, 0.715, 0.8801], ["O", 0.4594, 0.2975, 0.8693], ["O", 0.5912, 0.4918, 0.8998], ["O", 0.9719, 0.0018, 0.4876], ["O", 0.9039, 0.1632, 0.7251], ["N", 0.1692, 0.6789, 0.4735], ["Al", 0.6011, 0.3396, 0.559], ["Al", 0.1881, 0.3561, 0.7958], ["O", 0.6712, 0.764, 0.6778], ["O", 0.078, 0.6835, 0.5472], ["O", 0.4689, 0.6014, 0.8027], ["Al", 0.6719, 0.1023, 0.6008], ["Al", 0.7714, 0.1242, 0.6965], ["Al", 0.439, 0.9774, 0.9342], ["Al", 0.904, 0.9865, 0.6075], ["Al", 0.563, 0.3364, 0.9085], ["Al", 0.7967, 0.4407, 0.8266], ["O", 0.4995, 0.1006, 0.96], ["O", 0.1401, 0.1046, 0.4489], ["O", 0.8577, 0.7207, 0.4806], ["O", 0.0627, 0.0343, 0.8956], ["Al", 0.8872, 0.6051, 0.7571], ["O", 0.1611, 0.4533, 0.6871], ["Al", 0.0118, 0.5173, 0.6725], ["Al", 0.6318, 0.0254, 0.5025], ["Al", 0.8834, 0.1026, 0.5199], ["O", 0.0586, 0.3338, 0.7632]]}, "structure_after_r2scan": {"lattice_angstrom": [[11.106, 0.0, 0.0], [0.0, 11.106, 0.0], [0.0, 0.0, 31.958]], "sites_fractional": [["Si", 0.0231, 0.0129, 0.4405], ["Ge", 0.232, 0.2198, 0.4301], ["Si", 0.9658, 0.4457, 0.4399], ["Ge", 0.2487, 0.7464, 0.4333], ["Si", 0.4762, 0.9705, 0.4302], ["Ge", 0.7621, 0.2285, 0.4365], ["Si", 0.5297, 0.513, 0.4347], ["Ge", 0.7582, 0.7135, 0.4348], ["Si", 0.1151, 0.3663, 0.3937], ["Ge", 0.375, 0.1101, 0.3871], ["Si", 0.1147, 0.8679, 0.3937], ["Ge", 0.3868, 0.6215, 0.3923], ["Si", 0.621, 0.3594, 0.3948], ["Ge", 0.8867, 0.109, 0.3914], ["Si", 0.6278, 0.8624, 0.3945], ["Ge", 0.8859, 0.5966, 0.3903], ["Si", 0.9998, 0.2462, 0.3474], ["Ge", 0.2351, 0.9922, 0.3467], ["Si", 0.9983, 0.7423, 0.3487], ["Ge", 0.2454, 0.4974, 0.3503], ["Si", 0.4998, 0.2451, 0.348], ["Ge", 0.7455, 0.9931, 0.349], ["Si", 0.5046, 0.7478, 0.3477], ["Ge", 0.7408, 0.4888, 0.3479], ["Si", 0.1223, 0.125, 0.3041], ["Ge", 0.3778, 0.375, 0.3041], ["Si", 0.1223, 0.625, 0.3041], ["Ge", 0.3778, 0.875, 0.3041], ["Si", 0.6223, 0.125, 0.3041], ["Ge", 0.8778, 0.375, 0.3041], ["Si", 0.6223, 0.625, 0.3041], ["Ge", 0.8778, 0.875, 0.3041], ["Si", 0.0027, 0.0, 0.2606], ["Ge", 0.2472, 0.25, 0.2606], ["Si", 0.0027, 0.5, 0.2606], ["Ge", 0.2472, 0.75, 0.2606], ["Si", 0.5027, 0.0, 0.2606], ["Ge", 0.7472, 0.25, 0.2606], ["Si", 0.5027, 0.5, 0.2606], ["Ge", 0.7472, 0.75, 0.2606], ["Si", 0.1223, 0.375, 0.2172], ["Ge", 0.3778, 0.125, 0.2172], ["Si", 0.1223, 0.875, 0.2172], ["Ge", 0.3778, 0.625, 0.2172], ["Si", 0.6223, 0.375, 0.2172], ["Ge", 0.8778, 0.125, 0.2172], ["Si", 0.6223, 0.875, 0.2172], ["Ge", 0.8778, 0.625, 0.2172], ["Si", 0.0027, 0.25, 0.1738], ["Ge", 0.2472, 0.0, 0.1738], ["Si", 0.0027, 0.75, 0.1738], ["Ge", 0.2472, 0.5, 0.1738], ["Si", 0.5027, 0.25, 0.1738], ["Ge", 0.7472, 0.0, 0.1738], ["Si", 0.5027, 0.75, 0.1738], ["Ge", 0.7472, 0.5, 0.1738], ["Si", 0.1223, 0.125, 0.1303], ["Ge", 0.3778, 0.375, 0.1303], ["Si", 0.1223, 0.625, 0.1303], ["Ge", 0.3778, 0.875, 0.1303], ["Si", 0.6223, 0.125, 0.1303], ["Ge", 0.8778, 0.375, 0.1303], ["Si", 0.6223, 0.625, 0.1303], ["Ge", 0.8778, 0.875, 0.1303], ["Si", 0.0003, 0.0055, 0.0875], ["Ge", 0.236, 0.2605, 0.0842], ["Si", 0.9987, 0.5064, 0.0853], ["Ge", 0.2442, 0.758, 0.0839], ["Si", 0.4982, 0.0031, 0.0875], ["Ge", 0.7508, 0.2519, 0.0866], ["Si", 0.5008, 0.5033, 0.0862], ["Ge", 0.7483, 0.7513, 0.0863], ["Si", 0.1013, 0.3793, 0.0364], ["Ge", 0.3859, 0.1406, 0.0442], ["Si", 0.1151, 0.8925, 0.0393], ["Ge", 0.3772, 0.6284, 0.0412], ["Si", 0.6185, 0.374, 0.0436], ["Ge", 0.9116, 0.1538, 0.0428], ["Si", 0.6219, 0.8815, 0.0444], ["Ge", 0.8993, 0.6544, 0.0401], ["Si", 0.0301, 0.2555, 0.9706], ["Ge", 0.2169, 0.0673, 0.0043], ["Si", 0.0337, 0.7702, 0.9845], ["Ge", 0.2113, 0.5358, 0.9989], ["Si", 0.5296, 0.2221, 0.9961], ["Ge", 0.7591, 0.0293, 0.014], ["Si", 0.5119, 0.7511, 1.0], ["Ge", 0.7706, 0.5015, 0.0106], ["O", 0.8105, 0.0296, 0.5642], ["O", 0.6755, 0.2156, 0.9096], ["O", 0.4222, 0.4283, 0.7062], ["Al", 0.2961, 0.0782, 0.7182], ["O", 0.9942, 0.5077, 0.4841], ["Al", 0.3367, 0.7527, 0.6687], ["O", 0.425, 0.8281, 0.9665], ["O", 0.4562, 0.456, 0.473], ["O", 0.5836, 0.9483, 0.9124], ["Al", 0.9267, 0.7465, 0.8967], ["Al", 0.6902, 0.8803, 0.7549], ["O", 0.7874, 0.9728, 0.7865], ["N", 0.5013, 0.3225, 0.7742], ["Al", 0.4966, 0.289, 0.7148], ["O", 0.705, 0.4102, 0.5309], ["Al", 0.3932, 0.8533, 0.7599], ["O", 0.0139, 0.5928, 0.7281], ["N", 0.3608, 0.7327, 0.5404], ["O", 0.3832, 0.8706, 0.4539], ["O", 0.6986, 0.2595, 0.5937], ["O", 0.5238, 0.4757, 0.5801], ["O", 0.491, 0.3154, 0.959], ["O", 0.0489, 0.9974, 0.6044], ["Nd", 0.066, 0.2434, 0.6946], ["O", 0.9732, 0.2108, 0.5402], ["O", 0.668, 0.9833, 0.7128], ["O", 0.7603, 0.715, 0.9048], ["O", 0.28, 0.4829, 0.9499], ["Al", 0.3618, 0.3696, 0.5037], ["Al", 0.9206, 0.4656, 0.9211], ["Al", 0.0366, 0.5303, 0.8413], ["O", 0.7852, 0.5228, 0.7213], ["O", 0.7517, 0.1292, 0.4861], ["Al", 0.4311, 0.1138, 0.5677], ["N", 0.1396, 0.6661, 0.973], ["Al", 0.6556, 0.2548, 0.7737], ["Al", 0.189, 0.0053, 0.6303], ["N", 0.2672, 0.4827, 0.7736], ["N", 0.6674, 0.2591, 0.7104], ["O", 0.3986, 0.1781, 0.6932], ["O", 0.5919, 0.1321, 0.8134], ["N", 0.4338, 0.2829, 0.5465], ["Al", 0.5145, 0.5614, 0.8587], ["O", 0.2674, 0.8522, 0.6267], ["O", 0.1738, 0.9658, 0.8313], ["Al", 0.7072, 0.7971, 0.6235], ["Nd", 0.2546, 0.3418, 0.901], ["O", 0.5596, 0.5882, 0.7398], ["N", 0.1638, 0.1824, 0.9702], ["N", 0.269, 0.1264, 0.6021], ["O", 0.1237, 0.3967, 0.8441], ["Nd", 0.6875, 0.6132, 0.5303], ["Al", 0.6097, 0.6603, 0.7865], ["O", 0.699, 0.8752, 0.8451], ["Al", 0.3186, 0.4923, 0.6693], ["Al", 0.8313, 0.2223, 0.8939], ["O", 0.0301, 0.1176, 0.8053], ["Al", 0.9599, 0.6797, 0.5917], ["Al", 0.8288, 0.8298, 0.8141], ["Nd", 0.8696, 0.3685, 0.5775], ["O", 0.9235, 0.1826, 0.9411], ["O", 0.8022, 0.0747, 0.6443], ["N", 0.3557, 0.98, 0.5411], ["Al", 0.5503, 0.5734, 0.6215], ["O", 0.2059, 0.1839, 0.7483], ["O", 0.5499, 0.82, 0.7749], ["O", 0.0207, 0.624, 0.6365], ["O", 0.2906, 0.7657, 0.7936], ["Al", 0.6501, 0.08, 0.94], ["O", 0.2575, 0.2699, 0.4826], ["Al", 0.5657, 0.9007, 0.6788], ["Al", 0.9302, 0.223, 0.7777], ["O", 0.1793, 0.0492, 0.6825], ["Al", 0.1497, 0.7983, 0.8295], ["Al", 0.6633, 0.6097, 0.7005], ["O", 0.6488, 0.5033, 0.6591], ["O", 0.5857, 0.0841, 0.5514], ["O", 0.2838, 0.2173, 0.8212], ["Al", 0.0067, 0.662, 0.4958], ["Nd", 0.3161, 0.6755, 0.9237], ["O", 0.6214, 0.932, 0.6269], ["Al", 0.9903, 0.0133, 0.8462], ["O", 0.9761, 0.5888, 0.8901], ["O", 0.9075, 0.5306, 0.8079], ["O", 0.8616, 0.817, 0.609], ["Al", 0.7599, 0.3938, 0.6849], ["N", 0.9091, 0.3814, 0.6597], ["Al", 0.1699, 0.5513, 0.7322], ["Al", 0.4519, 0.2328, 0.8205], ["O", 0.8517, 0.3782, 0.8788], ["N", 0.969, 0.8333, 0.8435], ["N", 0.3283, 0.3731, 0.6308], ["Al", 0.4397, 0.48, 0.7596], ["Al", 0.6793, 0.5925, 0.9316], ["O", 0.5918, 0.8683, 0.505], ["Al", 0.3719, 0.4128, 0.5798], ["Al", 0.203, 0.0905, 0.7955], ["Al", 0.1968, 0.9551, 0.8882], ["O", 0.6319, 0.6872, 0.5961], ["O", 0.6652, 0.543, 0.8267], ["O", 0.6731, 0.1646, 0.9935], ["O", 0.2625, 0.6401, 0.699], ["Al", 0.2956, 0.6043, 0.8142], ["O", 0.1356, 0.639, 0.8238], ["O", 0.2033, 0.7977, 0.8829], ["N", 0.8426, 0.0704, 0.8706], ["N", 0.7928, 0.2906, 0.8002], ["O", 0.5048, 0.1442, 0.6191], ["O", 0.3214, 0.0096, 0.911], ["O", 0.87, 0.3402, 0.4516], ["Al", 0.3213, 0.8523, 0.575], ["O", 0.4133, 0.6242, 0.6436], ["O", 0.0409, 0.3749, 0.9388], ["N", 0.7951, 0.4951, 0.9554], ["O", 0.2836, 0.4812, 0.5375], ["O", 0.5972, 0.6619, 0.9724], ["O", 0.3236, 0.0003, 0.7662], ["N", 0.4169, 0.8651, 0.7006], ["Al", 0.2334, 0.6384, 0.5272], ["N", 0.9696, 0.8406, 0.9427], ["Al", 0.4316, 0.8566, 0.5091], ["Al", 0.9228, 0.0071, 0.9278], ["O", 0.78, 0.9973, 0.9569], ["Al", 0.7154, 0.0377, 0.8329], ["O", 0.6356, 0.6059, 0.4536], ["O", 0.5282, 0.068, 0.4629], ["O", 0.8571, 0.5805, 0.5682], ["Al", 0.637, 0.8127, 0.8894], ["O", 0.3446, 0.5427, 0.8668], ["Nd", 0.169, 0.1255, 0.5373], ["Al", 0.3687, 0.2141, 0.6374], ["N", 0.7714, 0.731, 0.7708], ["O", 0.5223, 0.7063, 0.8844], ["O", 0.4571, 0.2974, 0.871], ["O", 0.5882, 0.4854, 0.9025], ["O", 0.969, 0.9996, 0.4881], ["O", 0.8959, 0.1548, 0.7268], ["N", 0.1654, 0.6859, 0.4757], ["Al", 0.5935, 0.3337, 0.5597], ["Al", 0.1832, 0.3414, 0.7924], ["O", 0.6649, 0.7566, 0.6777], ["O", 0.0697, 0.6809, 0.5486], ["O", 0.4618, 0.5939, 0.8054], ["Al", 0.6619, 0.0978, 0.6021], ["Al", 0.763, 0.1179, 0.6974], ["Al", 0.4423, 0.9656, 0.9388], ["Al", 0.8937, 0.9809, 0.6081], ["Al", 0.561, 0.3299, 0.9109], ["Al", 0.7896, 0.4341, 0.828], ["O", 0.5003, 0.091, 0.9637], ["O", 0.14, 0.0985, 0.4508], ["O", 0.8491, 0.714, 0.4837], ["O", 0.0607, 0.0286, 0.8973], ["Al", 0.8783, 0.6001, 0.7578], ["O", 0.1528, 0.4469, 0.6886], ["Al", 0.005, 0.5141, 0.6732], ["Al", 0.6255, 0.0255, 0.5036], ["Al", 0.8786, 0.0979, 0.5204], ["O", 0.042, 0.3315, 0.7638]]}, "definitions": "The barrier for holes is the channel's valence edge less the insulator's, and that for electrons is the insulator's conduction edge less the channel's. By our own rule, the glass's valence edge passes over one filled level for every 20 anions, which in oxides usually puts it 0.2 to 0.7 eV under the highest, and with nitrogen can put it further. Its conduction edge passes over up to as many empty levels that are spread over fewer than ten atoms.", "run_times": ["r²SCAN and HSE06 on the channel's crystal in our DFT code (8 atoms): 40 s on 16 vCPUs (AMD EPYC).", "melt, quench and vibrations of the glass with PET-MAD, 6 runs (123 atoms): 3,201 to 4,872 s each on 4 vCPUs (AMD EPYC).", "r²SCAN relaxation of the glass in our DFT code, 6 runs (123 atoms): 141 to 257 s each on 16 vCPUs (AMD EPYC, Intel Xeon).", "levels of the glass in our DFT code, once with HSE06 and twice with dielectric-dependent PBE0, 6 runs (123 atoms): 137 to 252 s each on 16 vCPUs (AMD EPYC, Intel Xeon).", "melt and quench of the insulator on the channel with PET-MAD, 10 runs (247 atoms): 1,049 to 2,420 s each on 16 vCPUs (AMD EPYC).", "r²SCAN relaxation of the stack in our DFT code, 10 runs (247 atoms): 175 to 553 s each on 16 vCPUs (AMD EPYC, Intel Xeon)."]}